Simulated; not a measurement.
{"formula": "TlBeCrS3", "space_group": "Cmcm", "property": "relaxed structure and formation energy", "method": {"name": "r²SCAN", "program": "our DFT code", "known_error": "On compounds other than oxides and halides in our tests, it missed measured formation enthalpies by 0.06 eV per atom and volumes by 1.6% on average. Its competing phases and elements may have used any of our builds. Put on one zero, their energies agreed within 0.13 meV per atom in nine of ten, but about one magnetic run in fifty ended in another state."}, "notes": ["A learned potential took the relaxation's first steps, and DFT finished it. No distortion of lower symmetry was looked for, except any that an order of spins or orbitals brings, so the crystal may be unstable against one.", "The values with spin–orbit coupling rest on a further run, with no atom moved and the spins started along c. All the others leave it out. In our tests on six compounds, our DFT code and VASP differed by 0.01 eV per atom on average in the coupling's effect on the formation energy.", "The hull is built from a list of measured and predicted phases of these elements, in the same method. Most of those were relaxed by a learned potential and then loosely by DFT, which in a few left the potential's cell as it was.", "In our tests the cohesive energies of 22 transition metals missed by 0.4 eV per atom on average, and a compound carries its elements' errors in proportion.", "Without spin–orbit coupling, which lowers free atoms of Tl, Pb, Bi and Po, the cohesive energy is too high.", "A label such as S1 counts that element's sites, in the structure's order.", "Our list of phases has no other structure of this formula, so none was compared.", "Its gap is called direct or indirect in the zone of the magnetic cell, which is twice as large as the crystal's primitive cell and folds its bands.", "r²SCAN can choose the wrong magnetic order, or give one to a crystal that really has none."], "caution": "Some of these results are doubtful; see the notes after them.", "values": {"formation_energy_eV_per_atom": -0.933, "energy_above_hull_meV_per_atom": 41, "cohesive_energy_eV_per_atom": 3.97, "band_gap_eV": 1.13, "gap_is_direct": false, "least_direct_gap_eV": 1.26, "density_g_per_cm3": 5.08, "volume_Å3_per_atom": 19.7, "magnetic_order": "antiferromagnetic", "kind_of_order_is_decided_in_this_method": true, "net_moment_μB_per_formula_unit": 0.0, "formation_energy_with_spin_orbit_eV_per_atom": -0.905, "band_gap_with_spin_orbit_eV": 1.09, "dimensions_of_bonding": 3, "is_polar": false, "nearest_neighbours_Å": {"Be–S": 2.07, "Cr–S": 2.43, "Tl–S": 3.26}, "neighbours": {"Tl": "8 S (2 at 3.26, 4 at 3.28 and 2 at 3.46 Å) and 2 Tl at 3.54 Å", "Be": "4 S (2 at 2.07 and 2 at 2.17 Å) [BeS₄ tetrahedron, angles 107 to 119°]", "Cr": "6 S (4 at 2.43 and 2 at 2.45 Å) [CrS₆ octahedron, angles 86 to 94°]", "S1": "2 Be at 2.17 Å (110° apart), 2 Cr at 2.45 Å and 2 Tl at 3.26 Å", "S2": "1 Be at 2.07 Å, 2 Cr at 2.43 Å and 3 Tl (2 at 3.28 and 1 at 3.46 Å)"}, "shortest_distances_of_other_pairs_Å": {"Be–Cr": 2.98, "Be–Be": 3.54, "Cr–Cr": 3.54, "Tl–Be": 3.61}, "lowest_mixture_of_other_formulas": [{"formula": "TlCr3S5", "space_group": "C2/m", "share_of_atoms": 0.5, "formation_energy_eV_per_atom": -0.988, "structure_is_from": "the Materials Project"}, {"formula": "BeS", "space_group": "F-43m", "share_of_atoms": 0.333, "formation_energy_eV_per_atom": -1.222, "structure_is_from": "the Materials Project"}, {"formula": "Tl2S", "space_group": "P3", "share_of_atoms": 0.167, "formation_energy_eV_per_atom": -0.436, "structure_is_from": "the Materials Project"}], "energy_above_that_mixture_meV_per_atom": 41}, "structure": {"cell": {"a": 3.542, "b": 14.252, "c": 9.364}, "sites": [["Tl", "4c", 0, 0.2567, 0.25], ["Be", "4c", 0, 0.536, 0.25], ["Cr", "4a", 0, 0, 0], ["S", "4c", 0, 0.9484, 0.25], ["S", "8f", 0, 0.3903, 0.5589]], "relaxed_in": "r²SCAN", "before_relaxation": {"source": "a calculated one from the Open Quantum Materials Database", "space_group": "Cmcm", "cell": {"a": 3.548, "b": 14.364, "c": 9.306}, "sites": [["Tl", "4c", 0, 0.2531, 0.25], ["Be", "4c", 0, 0.5318, 0.25], ["Cr", "4a", 0, 0, 0], ["S", "4c", 0, 0.9449, 0.25], ["S", "8f", 0, 0.3921, 0.5595]]}}, "notes_on_the_results": {"notes": ["Through its 8 S, Tl shares faces with 2 Tl, edges with 4 Tl, 3 Be and 6 Cr, and corners with 4 Be and 4 Cr. Through its 4 S, Be shares edges with 3 Tl and 4 Cr, and corners with 4 Tl and 2 Be (Be–S–Be 110°). Through its 6 S, Cr shares edges with 6 Tl, 4 Be and 2 Cr, and corners with 4 Tl and 2 Cr (Cr–S–Cr 145°).", "The formation energy is relative to hcp Tl, hcp Be, antiferromagnetic bcc Cr and orthorhombic S₈.", "Without a U, the gap in r²SCAN of a compound with moments on an open d shell can be several times too narrow."]}, "run_times": {"relaxation_and_ground_state": ["The learned potential PET-OMat, first guess at the structure, which DFT may not use (12 atoms): 11 s on 4 vCPUs (AMD EPYC).", "Our DFT code, r²SCAN single point, 7 runs (12 atoms): from 12 s (81 k-points, light settings) to 30 s (40 k-points, spin-polarised) on 4 vCPUs (Intel Xeon), summing to 2.5 min.", "Our DFT code, r²SCAN single point, 10 runs (spin-polarised): from 8 s (24 atoms, 40 k-points, light settings) to 25 s (48 atoms, 36 k-points, light settings) on 16 vCPUs, summing to 2.2 min.", "Our DFT code, r²SCAN relaxation, 4 runs (spin-polarised): from 12 s (12 atoms, 80 k-points, 7 steps) to 38 s (24 atoms, 96 k-points, 4 steps) on 16 vCPUs (Intel Xeon), summing to 76 s.", "Our DFT code, r²SCAN single point with band energies, 3 runs (24 atoms, spin-polarised): from 12 s (16 k-points, bands at 14 k-points) to 37 s (96 k-points, bands at 52 k-points) on 16 vCPUs (Intel Xeon), summing to 66 s.", "Our DFT code, r²SCAN+SOC single point with band energies (24 atoms, 16 k-points, bands at 14 k-points): 36 s on 16 vCPUs (Intel Xeon).", "Together these used 93 vCPU-minutes."]}}